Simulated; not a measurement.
{"formula": "NiSe2", "space_group": "Pnnm", "property": "relaxed structure and formation energy", "method": {"name": "r²SCAN", "program": "dft", "known_error": "On compounds other than oxides and halides in our tests, it missed measured formation enthalpies by 0.06 eV per atom and volumes by 1.6% on average. Its competing phases and elements may have used any of our builds. Put on one zero, their energies agreed within 0.13 meV per atom in nine of ten, but about one magnetic run in fifty ended in another state."}, "notes": ["A learned potential took the relaxation's first steps, and DFT finished it. No distortion of lower symmetry was looked for, except any that an order of spins or orbitals brings, so the crystal may be unstable against one.", "The hull is built from a list of measured and predicted phases of these elements, in the same method. Most of those were relaxed by a learned potential and then loosely by DFT, which in a few left the potential's cell as it was.", "In our tests the cohesive energies of 22 transition metals missed by 0.4 eV per atom on average, and a compound carries its elements' errors in proportion.", "The formation energy is relative to ferromagnetic fcc Ni and trigonal Se.", "Its gap is called direct or indirect in the zone of the magnetic cell, which is 4 times as large as the crystal's primitive cell and folds its bands.", "r²SCAN's large moments can open a gap in a chalcogenide or pnictide of Fe, Co or Ni that is really a metal, as FeSe is, though a real gap may also be over twice as wide.", "r²SCAN can choose the wrong magnetic order, or give one to a crystal that really has none."], "caution": "Some of these results are doubtful; see the notes after them.", "values": {"formation_energy_eV_per_atom": -0.322, "energy_above_hull_meV_per_atom": 0, "cohesive_energy_eV_per_atom": 3.56, "band_gap_eV": 0.35, "gap_is_direct": false, "least_direct_gap_eV": 0.55, "density_g_per_cm3": 6.42, "volume_Å3_per_atom": 18.66, "magnetic_order": "antiferromagnetic", "kind_of_order_is_decided_in_this_method": true, "net_moment_μB_per_formula_unit": 0.0, "dimensions_of_bonding": 3, "is_polar": false, "nearest_neighbours_Å": {"Se–Se": 2.4, "Ni–Se": 2.5}, "neighbours": {"Ni": "6 Se (2 at 2.50 and 4 at 2.51 Å) [NiSe₆ octahedron, angles 84 to 96°]", "Se": "1 Se at 2.40 Å and 3 Ni (1 at 2.50 and 2 at 2.51 Å)"}, "shortest_distances_of_other_pairs_Å": {"Ni–Ni": 3.74}, "lowest_mixture_of_other_formulas": [{"formula": "Ni5Se8", "space_group": "F-43m", "share_of_atoms": 0.867, "formation_energy_eV_per_atom": -0.335, "structure_is_from": "Alexandria"}, {"formula": "Se", "share_of_atoms": 0.133}], "energy_above_that_mixture_meV_per_atom": -32}, "measured": ["Measured: density 6.73 g/cm³ (marcasite, from X-ray cell).", "Measured on NiSe2 (Pa-3): formation enthalpy -108.9 kJ/mol, or -0.3762 eV/atom (298 K, quoted from Gmelin's Handbook of Inorganic Chemistry).", "Measured on NiSe2 (Pa-3): formation enthalpy -109 kJ/mol (give or take 0.044, at 298 K).", "Measured on NiSe2 (Pa-3): formation enthalpy -108.78 kJ/mol.", "Measured on NiSe2 (Pa-3): volume 17.67 Å³/atom (diffraction).", "Measured on NiSe2 (Pa-3): volume 17.65 Å³/atom (diffraction)."], "structure": {"cell": {"a": 4.946, "b": 6.053, "c": 3.74}, "sites": [["Ni", "2a", 0, 0, 0], ["Se", "4g", 0.1948, 0.3817, 0]], "relaxed_in": "r²SCAN", "before_relaxation": {"source": "a calculated one from the Materials Project", "space_group": "Pnnm", "cell": {"a": 4.892, "b": 5.989, "c": 3.65}, "sites": [["Ni", "2a", 0, 0, 0], ["Se", "4g", 0.2061, 0.3769, 0]]}}, "notes_on_the_results": {"notes": ["Through its 6 Se, Ni shares edges with 2 Ni, and corners with 8 Ni (Ni–Se–Ni 120°).", "Another structure of this formula, a measured one (COD 1537617) in space group Pa-3, lies 4 meV per atom below the crystal, which counts as a tie, and its volume is about 2% smaller.", "The relaxed crystal is itself among the listed phases, one from the Materials Project, and the Materials Project or the COD lists a sample in its space group.", "A non-collinear magnetic order, of which none was calculated, is likely to be lower.", "In its magnetic order, a distortion strains the crystal by up to 0.4% and shifts atoms by up to 0.03 Å, which is averaged out in the structure that is given. Before that averaging, Ni has 6 Se at 2.49 to 2.53 Å."]}, "run_times": {"relaxation_and_ground_state": ["r²SCAN single point, 20 runs (6 atoms): from 7 s (72 k-points, spin-polarised) to 30 s (756 k-points, spin-polarised) on 4 vCPUs (AMD EPYC), summing to 4.3 min.", "r²SCAN single point, 19 runs: from 8 s (12 atoms, 216 k-points, spin-polarised, light settings) to 45 s (24 atoms, 162 k-points, spin-polarised, light settings) on 16 vCPUs (AMD EPYC), summing to 5.3 min.", "r²SCAN relaxation, 10 runs (spin-polarised): from 8 s (6 atoms, 350 k-points, 6 steps) to 57 s (24 atoms, 96 k-points, 7 steps) on 16 vCPUs (AMD EPYC), summing to 3.2 min.", "r²SCAN single point with band energies, 5 runs (24 atoms, 128 k-points, spin-polarised): from 38 s (bands at 10 k-points) to 84 s (bands at 110 k-points) on 16 vCPUs (AMD EPYC), summing to 4.4 min.", "Together these used 3.7 vCPU-hours."]}}